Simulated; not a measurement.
{"formula": "CrCo2Ni9", "space_group": "P4/mmm", "property": "relaxed structure and formation energy", "method": {"name": "r²SCAN", "program": "dft", "known_error": "On magnetic metals in our tests, it missed measured formation enthalpies by 0.08 eV per atom and volumes by 2% on average. Its competing phases and elements may have used any of our builds. Put on one zero, their energies agreed within 0.13 meV per atom in nine of ten, but about one magnetic run in fifty ended in another state."}, "notes": ["A learned potential took the relaxation's first steps, and DFT finished it. No distortion of lower symmetry was looked for, except any that an order of spins or orbitals brings, so the crystal may be unstable against one.", "The hull is built from a list of measured and predicted phases of these elements, in the same method. Most of those were relaxed by a learned potential and then loosely by DFT, which in a few left the potential's cell as it was.", "In our tests the cohesive energies of 22 transition metals missed by 0.4 eV per atom on average, and a compound carries its elements' errors in proportion.", "The states at the Fermi level are averaged over about 0.1 eV.", "A label such as Ni1 counts that element's sites, in the structure's order.", "The formation energy is relative to antiferromagnetic bcc Cr, ferromagnetic fcc Co (lower in r²SCAN than its usual form) and ferromagnetic fcc Ni.", "Our list of phases has no other structure of this formula, so none was compared.", "r²SCAN puts the magnetic metals Cr, Fe and Co too low in energy beside many of their compounds, so one that has been made can seem unstable, most of all where that element is among its competing phases. In our tests, the formation energies of CoSb, Co₂P, Zr₂Co, HfCo₂, FeGe, FeSi and Cr₃Si lay about 0.1 to 0.2 eV per atom above measured ones, but those of Pt's alloys with Cr or Fe (CrPt₃, FePt, FePt₃ and Fe₃Pt) lay about as far below.", "r²SCAN can give a metal moments that are too large, or that the real one lacks, and can choose the wrong order."], "structure": {"cell": {"a": 3.488, "c": 10.647}, "sites": [["Cr", "1a", 0, 0, 0], ["Co", "2g", 0, 0, 0.3341], ["Ni", "1c", 0.5, 0.5, 0], ["Ni", "2e", 0, 0.5, 0.5], ["Ni", "2h", 0.5, 0.5, 0.3352], ["Ni", "4i", 0, 0.5, 0.1709]], "relaxed_in": "r²SCAN", "before_relaxation": {"source": "a calculated one from the Alexandria database", "space_group": "P4/mmm", "cell": {"a": 3.524, "c": 10.612}, "sites": [["Cr", "1a", 0, 0, 0], ["Co", "2g", 0, 0, 0.3354], ["Ni", "1c", 0.5, 0.5, 0], ["Ni", "2e", 0, 0.5, 0.5], ["Ni", "2h", 0.5, 0.5, 0.334], ["Ni", "4i", 0, 0.5, 0.1675]]}}, "values": {"formation_energy_eV_per_atom": 0.025, "energy_above_hull_meV_per_atom": 35, "cohesive_energy_eV_per_atom": 4.54, "band_gap_eV": 0.0, "states_at_fermi_level_per_eV_per_atom": 1.09, "unenhanced_sommerfeld_coefficient_mJ_per_K2_per_mol_of_atoms": 2.57, "density_g_per_cm3": 8.95, "volume_Å3_per_atom": 10.79, "magnetic_order": "ferromagnetic", "kind_of_order_is_decided_in_this_method": true, "net_moment_μB_per_formula_unit": 12.79, "dimensions_of_bonding": 3, "is_polar": false, "nearest_neighbours_Å": {"Co–Ni": 2.46, "Cr–Ni": 2.47, "Ni–Ni": 2.47}, "neighbours": {"Cr": "12 Ni (4 at 2.47 and 8 at 2.52 Å) [cuboctahedron]", "Co": "12 Ni (4 at 2.46, 4 at 2.47 and 4 at 2.48 Å) [cuboctahedron]", "Ni1": "4 Cr at 2.47 Å and 8 Ni at 2.52 Å [cuboctahedron]", "Ni2": "8 Ni at 2.47 Å and 4 Co at 2.48 Å [cuboctahedron]", "Ni3": "4 Co at 2.47 Å and 8 Ni at 2.47 Å [cuboctahedron]", "Ni4": "2 Co at 2.46 Å, 8 Ni (6 at 2.47 and 2 at 2.52 Å) and 2 Cr at 2.52 Å [cuboctahedron]"}, "shortest_distances_of_other_pairs_Å": {"Cr–Cr": 3.49, "Co–Co": 3.49, "Cr–Co": 3.56}, "lowest_mixture_of_other_formulas": [{"formula": "CoNi8", "space_group": "I4/mmm", "share_of_atoms": 0.75, "formation_energy_eV_per_atom": -0.007, "structure_is_from": "Alexandria"}, {"formula": "CoNi", "space_group": "Pmma", "share_of_atoms": 0.167, "formation_energy_eV_per_atom": -0.024, "structure_is_from": "our own calculations"}, {"formula": "Cr", "share_of_atoms": 0.083}], "energy_above_that_mixture_meV_per_atom": 35}, "run_times": {"relaxation_and_ground_state": ["The learned potential PET-OMat, first guess at the structure, which DFT may not use (12 atoms): 9 s on 4 vCPUs (AMD EPYC).", "r²SCAN single point, 9 runs (12 atoms): from 16 s (384 k-points, light settings) to 52 s (392 k-points, spin-polarised, light settings) on 4 vCPUs (Intel Xeon), summing to 5.0 min.", "r²SCAN single point, 13 runs (spin-polarised): from 11 s (12 atoms, 726 k-points) to 2.0 min (48 atoms, 121 k-points, light settings) on 16 vCPUs, summing to 7.8 min.", "r²SCAN relaxation, 6 runs (spin-polarised): from 13 s (12 atoms, 288 k-points, 6 steps) to 3.0 min (24 atoms, 144 k-points, 5 steps) on 16 vCPUs, summing to 5.4 min.", "r²SCAN single point (24 atoms, 192 k-points, spin-polarised, light settings): 23 s on 16 vCPUs (AMD EPYC).", "r²SCAN single point with band energies (12 atoms, 726 k-points, bands at 164 k-points, spin-polarised): 21 s on 16 vCPUs (AMD EPYC).", "Together these used 4.1 vCPU-hours."]}}